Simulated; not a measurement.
{"formula": "ZrGaSi", "space_group": "Cmcm", "property": "Bader charges", "method": {"name": "r²SCAN, with Bader's analysis of the density", "program": "our DFT code", "known_error": "In our tests on over 100 crystals, our DFT code's and VASP's mean charges of an element differed by 0.01 e in the median, and by about 0.3 e at most, in perchlorates, where our DFT code's match a calculation with all the electrons."}, "notes": ["A Bader charge is not an oxidation state: in a salt it's usually smaller, and in an alloy it also counts how the atoms share the space.", "Our own script averages the atoms' charges, and gives any maximum of the density on a bond between two like atoms of a non-metal or metalloid to those atoms.", "Electrons between the atoms, as in an electride, count as an atom's unless the density has a maximum there."], "values": {"mean_charges_e": {"Zr": 1.38, "Ga": -0.39, "Si": -0.99}, "mean_basin_volumes_Å3": {"Zr": 14.4, "Ga": 18.5, "Si": 19.4}}, "structure": {"cell": {"a": 3.815, "b": 14.714, "c": 3.729}, "sites": [["Zr", "4c", 0, 0.0954, 0.25], ["Ga", "4c", 0, 0.7512, 0.25], ["Si", "4c", 0, 0.443, 0.25]], "relaxed_in": "r²SCAN", "starting_structure": "a calculated one from the Alexandria database"}, "ground_state": {"method": "r²SCAN", "program": "our DFT code", "energy_above_hull_meV_per_atom": 51, "magnetic_order": "none"}, "run_times": {"this_property": ["Our DFT code, r²SCAN single point with Bader charges (6 atoms, 880 k-points): 21 s on 4 vCPUs (AMD EPYC)."]}}